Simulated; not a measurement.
{"formula": "Tl3TbAs2O6", "space_group": "P-3m1", "property": "effective masses", "method": {"name": "r²SCAN without spin–orbit coupling or phonons, as the bare bands' conductivity masses, averaged over each edge's carriers at 300 K", "program": "Our DFT code and BoltzTraP2 26.3.1", "known_error": "Without spin–orbit coupling, masses in compounds of Tl, Pb, Bi, Po or At can be far off, and in our tests on two lead chalcogenides were about four times the measured ones or more."}, "notes": ["A carrier's mass is the harmonic mean over directions.", "The distance to the next band is the least at one k-point, among the states within 0.1 eV of the edge.", "Spin–orbit coupling on its heavy atoms can change the masses markedly.", "Real 4f levels, which are left out, can lie within the gap, and then take the place of a band edge.", "The remaining notes are on the crystal's structure and ground state.", "Tb is calculated as trivalent, with its 4f electrons held in the core, so their moment and levels are left out. Its PAW file is pslibrary's, regenerated with an added f projector that was set by agreement with VASP.", "Tb's filled 4f level can really lie above the anions' bands, and narrow the gap greatly.", "The gap in r²SCAN is usually too narrow, unless a real 4f level lies inside it.", "With spin–orbit coupling a gap in r²SCAN is usually too narrow, so it needn't be nearer the real one than the gap without.", "The ground state's values with spin–orbit coupling are our DFT code's without it, plus the changes that VASP finds in r²SCAN, since our DFT code can't add it with our PAW files that hold 4f electrons in the core."], "caution": "The crystal's structure or ground state is in some doubt; see the notes after the results.", "structure": {"cell": {"a": 5.945, "c": 7.264}, "sites": [["Tl", "1a", 0, 0, 0], ["Tl", "2d", "1/3", "2/3", 0.3233], ["Tb", "1b", 0, 0, 0.5], ["As", "2d", "1/3", "2/3", 0.7907], ["O", "6i", 0.1813, 0.8187, 0.6782]], "relaxed_in": "r²SCAN", "starting_structure": "a calculated one from the Alexandria database"}, "values": {"electron_mass_mₑ": 2.6, "electron_masses_by_direction_mₑ": {"in the ab plane": 2.3, "along c": 3.4}, "electron_density_of_states_mass_mₑ": 5.6, "effective_density_of_conduction_states_at_300_K_per_cm3": 3.4e+20, "conduction_bottom_at": "L", "distance_to_the_next_conduction_band_eV": 0.01, "hole_mass_mₑ": 1.1, "hole_masses_by_direction_mₑ": {"in the ab plane": 1.9, "along c": 0.62}, "hole_density_of_states_mass_mₑ": 3.3, "effective_density_of_valence_states_at_300_K_per_cm3": 1.5e+20, "valence_top_at": "M", "distance_to_the_next_valence_band_eV": 0.04}, "ground_state": {"method": "r²SCAN", "program": "our DFT code", "energy_above_hull_meV_per_atom": 17, "magnetic_order_without_4f_moments": "none"}, "notes_on_the_results": {"notes": ["The remaining notes are on the crystal's structure and ground state.", "The ground state's band edges weren't searched for again with spin–orbit coupling, so its gap with that may be too wide."]}, "run_times": {"this_property": ["Our DFT code, r²SCAN single point with band energies (12 atoms, 4×4×4 k-mesh, bands at 38 k-points): 30 s on 4 vCPUs (Intel Xeon).", "Our DFT code, r²SCAN single point with band energies, 5 runs (12 atoms, 4×4×4 k-mesh): from 11 s (bands at 129 k-points) to 20 s (bands at 320 k-points) on 16 vCPUs (Intel Xeon), summing to 78 s.", "BoltzTraP2, band interpolation and Boltzmann transport (12 atoms, 4 bands, 613 irreducible k-points): 21 s on 4 vCPUs (AMD EPYC).", "Together these used 24 vCPU-minutes."]}}